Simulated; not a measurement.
{"material": "amorphous SiO₂/largely crystalline HfO₂ with an oxide layer of 75% Lu and 25% Ga", "family": "dipole layers between amorphous silica and largely crystalline hafnia", "design": {"dopant": "Ga", "codopant": "Lu", "share": 75}, "added_cations_1e14_per_cm2": {"Ga": 1.81, "Lu": 5.44}, "method": "Learned potentials made this structure. NEP89 quenched the two films, and PET-MAD relaxed them, and then, with every mass set to 25 u, melted the middle of the stack at 5000 K, held it at 3200 K for 4.5 ps, cooled it to 1400 K in 9 ps and then to 100 K, and relaxed it. r²SCAN at 500 eV (PAW, Γ point, dipole correction) then relaxed it for up to 12 steps, towards 0.12 eV/Å. Atoms tagged 0 stayed where the potentials put them, and those tagged 2 moved as one body. The undoped stacks' and crystalline oxides' values were calculated beforehand in the DFT code, with the same PAW files. A threshold shift is the vacuum step of a blank, which is the same stack with a layer of HfO₂, less this stack's.", "check_against_measurements": "This method missed its check: for six elements, differences between mean shifts were 0.32 V off, where 0.25 was allowed and predicting no change gives 0.44. That supports a large change's direction, and not its size. The other quantities are unchecked. No measured shift was compared for Ga. No measured shift was compared for Lu.", "limits": "There is no silicon channel, gate metal or fixed charge, and the layer was put at the interface by hand. The potentials have no explicit long-range electrostatics. PET-MAD's energies favour large dipoles more than r²SCAN's do, so it probably exaggerates differences between layers. The slab's free faces can set its gap. The melt's height is fixed by an assumed volume for each oxide, which the added thickness mostly repeats.", "note": "This is one small glass. Its step scatters from glass to glass by 0.6 to 1.2 V, depending on the layer, so only the mean of many is a prediction. A state's shares are as the DFT code divides it among the atoms, and another division would give other shares.", "zero_of_the_shifts": "The blank only adds HfO₂ to HfO₂, which should shift nothing, yet its vacuum step lies 0.26 ± 0.05 V from that of the stack with no layer, for an unknown cause. So the zero of these shifts is unsure by about that much, and those from the blank were mostly more negative than the measured ones. This layer's mean shift is negative from the blank and positive from the stack with no layer, so the calculation doesn't show which way it moves a threshold.", "threshold_shift_of_all_cells_V": {"mean": -0.138, "standard_error": 0.07, "cells": 128, "mean_from_the_stack_with_no_layer": 0.127}, "r2SCAN": {"vacuum_step_hafnia_less_silica_eV": -0.192, "slab_gap_eV": 3.849, "highest_filled_state_shares": {"O": 0.96, "Si": 0.0, "Hf": 0.04, "Ga": 0.0, "Lu": 0.0}, "lowest_empty_state_shares": {"O": 0.47, "Si": 0.0, "Hf": 0.52, "Ga": 0.01, "Lu": 0.0}, "threshold_shift_V": -0.576, "largest_force_left_eV_per_angstrom": 0.073, "dopants": {"Ga": {"effective_coordination_number": 3.91, "oxygen_bond_angstrom": 1.837, "share_of_its_oxygens_on_Si": 0.12, "share_of_its_oxygens_on_Hf": 0.88}, "Lu": {"effective_coordination_number": 4.99, "oxygen_bond_angstrom": 2.21, "share_of_its_oxygens_on_Si": 0.58, "share_of_its_oxygens_on_Hf": 0.5}}, "Si_O_Si_bridges": 41, "oxygens_on_one_Si": 14, "O_O_bonds": 0}, "structure_from_the_learned_potentials": {"cell_angstrom": [10.5, 10.5, 29.0], "elements": "O Si Si O O Si Si O O Si O O O O O O Si Si O O O O O Si O O O O O Si O O Si Si Si O O O O O Si O Si O O Si O Si O O O O O O Si Si Si O Si O Si O O O O O Si Si Si O O O O O Hf O O O O O Hf O Hf O Hf O O O O Hf O O O O O Hf O Hf Hf O Hf O O Hf Hf O O O O Hf O O Hf O O Hf Hf O Hf Hf O Hf Hf O O O Hf O O O O Hf O Hf O O Hf Hf O O O O O O O Ga O O O O O O O Lu O O Lu Lu Lu O Ga Lu O Lu", "tags": "10001001011011011111001100001111101001110010110010011001110010110010011122221221212122121122222112222121121211221221121211111121211221122211111111111111111111111111", "positions_angstrom": [[8.563, 5.171, 11.98], [0.858, 0.258, 6.572], [0.683, 7.931, 6.224], [0.767, 7.976, 7.854], [4.513, 0.064, 19.067], [5.648, 7.048, 6.479], [1.409, 3.101, 6.637], [4.28, 6.523, 9.972], [6.904, 7.275, 5.427], [4.619, 2.157, 10.115], [1.129, 0.582, 13.373], [8.52, 2.298, 8.1], [4.584, 3.77, 10.36], [6.834, 2.134, 13.269], [2.857, 6.079, 7.944], [10.397, 9.306, 10.158], [1.86, 5.116, 11.37], [6.781, 1.364, 11.869], [7.63, 7.67, 11.505], [5.63, 4.416, 20.011], [10.346, 3.455, 6.379], [1.143, 9.414, 5.69], [9.391, 5.679, 14.291], [6.659, 8.998, 11.167], [4.306, 6.373, 5.823], [8.108, 4.556, 6.878], [7.948, 8.412, 7.511], [8.141, 2.042, 5.627], [6.62, 6.188, 14.698], [7.262, 2.417, 9.158], [0.721, 5.458, 12.439], [1.672, 6.209, 10.218], [4.59, 5.273, 10.954], [8.178, 8.204, 5.89], [4.757, 8.805, 13.569], [1.36, 10.481, 8.095], [1.685, 6.778, 5.696], [3.149, 1.63, 9.826], [6.478, 9.263, 9.567], [6.098, 9.111, 14.474], [8.206, 0.493, 6.18], [6.148, 6.028, 7.627], [6.674, 5.461, 16.201], [6.993, 0.261, 7.275], [0.507, 1.49, 10.361], [2.43, 0.187, 14.276], [1.627, 2.932, 8.224], [8.802, 3.104, 6.703], [7.408, 10.327, 11.802], [5.395, 8.51, 7.208], [6.852, 3.969, 9.129], [7.729, 2.043, 10.685], [2.442, 8.527, 9.441], [9.749, 0.4, 6.694], [2.838, 5.842, 6.35], [1.674, 2.372, 9.762], [7.632, 6.101, 10.998], [6.144, 5.497, 11.524], [6.639, 9.308, 7.943], [1.596, 1.596, 6.004], [9.889, 4.791, 13.033], [2.412, 4.269, 6.064], [3.974, 7.502, 14.0], [5.756, 1.776, 8.981], [9.667, 7.594, 5.701], [8.064, 9.692, 5.185], [2.8, 6.952, 9.327], [0.899, 9.18, 8.945], [7.376, 5.182, 8.195], [8.044, 6.073, 9.433], [3.804, 10.156, 13.603], [1.76, 3.652, 10.768], [4.586, 6.536, 22.003], [4.256, 8.285, 23.814], [3.107, 10.036, 23.388], [7.065, 4.786, 23.768], [2.611, 4.985, 18.79], [9.509, 8.288, 23.811], [7.107, 10.039, 21.809], [3.463, 2.56, 19.383], [0.444, 1.286, 22.282], [3.724, 9.946, 16.679], [5.7, 4.785, 22.29], [8.607, 9.066, 19.302], [3.11, 3.035, 23.386], [1.812, 4.791, 23.764], [7.648, 3.405, 18.378], [7.113, 6.53, 21.807], [4.858, 4.059, 14.149], [6.602, 9.875, 19.531], [4.583, 3.036, 21.995], [4.582, 10.038, 22.004], [9.835, 6.539, 21.998], [1.811, 1.286, 23.754], [9.508, 4.791, 23.815], [3.36, 9.368, 20.063], [0.502, 4.734, 20.175], [8.363, 6.536, 23.391], [5.698, 1.288, 22.293], [9.506, 1.282, 23.81], [8.362, 3.037, 23.396], [5.36, 8.498, 20.238], [1.858, 3.04, 21.802], [1.536, 3.079, 19.525], [0.269, 5.771, 16.097], [7.114, 3.036, 21.81], [6.357, 1.299, 20.163], [9.834, 3.04, 22.006], [2.009, 10.25, 18.74], [10.315, 10.286, 19.171], [9.828, 10.036, 21.993], [7.067, 8.286, 23.76], [8.769, 8.011, 17.527], [1.858, 10.033, 21.801], [1.862, 6.535, 21.802], [4.402, 4.228, 18.475], [3.309, 1.195, 17.728], [4.252, 1.29, 23.814], [8.443, 2.392, 16.896], [3.11, 6.535, 23.389], [0.102, 9.322, 17.347], [2.219, 8.726, 17.094], [1.288, 6.521, 19.542], [5.141, 5.421, 16.829], [9.044, 1.016, 18.239], [10.416, 6.595, 18.048], [0.449, 4.79, 22.287], [1.689, 4.677, 15.099], [1.815, 8.288, 23.758], [0.496, 1.428, 20.183], [9.951, 3.862, 16.48], [8.362, 10.035, 23.39], [7.064, 1.29, 23.769], [10.157, 9.855, 15.17], [6.634, 9.04, 17.699], [4.255, 4.782, 23.809], [0.448, 8.289, 22.283], [5.696, 8.287, 22.29], [7.732, 6.358, 17.032], [9.931, 7.59, 15.658], [9.754, 1.232, 15.566], [1.56, 2.264, 17.635], [0.622, 8.355, 20.179], [8.284, 9.204, 15.859], [1.691, 9.53, 15.197], [6.556, 9.91, 16.105], [9.983, 3.256, 13.39], [6.724, 1.221, 16.127], [5.313, 8.735, 12.001], [3.364, 5.299, 12.046], [7.135, 3.923, 15.735], [5.217, 1.388, 11.427], [9.476, 9.282, 13.398], [6.869, 4.308, 13.587], [4.488, 2.737, 17.037], [2.858, 1.534, 15.129], [0.798, 2.714, 15.192], [3.607, 5.716, 15.003], [10.199, 0.169, 11.729], [2.119, 6.873, 16.336], [6.921, 3.025, 19.931], [8.254, 7.666, 14.249], [2.885, 7.782, 18.892], [5.076, 2.199, 15.064]]}, "structure_after_r2SCAN": {"cell_angstrom": [10.5, 10.5, 29.0], "elements": "O Si Si O O Si Si O O Si O O O O O O Si Si O O O O O Si O O O O O Si O O Si Si Si O O O O O Si O Si O O Si O Si O O O O O O Si Si Si O Si O Si O O O O O Si Si Si O O O O O Hf O O O O O Hf O Hf O Hf O O O O Hf O O O O O Hf O Hf Hf O Hf O O Hf Hf O O O O Hf O O Hf O O Hf Hf O Hf Hf O Hf Hf O O O Hf O O O O Hf O Hf O O Hf Hf O O O O O O O Ga O O O O O O O Lu O O Lu Lu Lu O Ga Lu O Lu", "tags": "10001001011011011111001100001111101001110010110010011001110010110010011122221221212122121122222112222121121211221221121211111121211221122211111111111111111111111111", "positions_angstrom": [[8.579, 5.132, 11.845], [0.858, 0.258, 6.572], [0.683, 7.931, 6.224], [0.767, 7.976, 7.854], [4.545, 0.08, 18.865], [5.648, 7.048, 6.479], [1.409, 3.101, 6.637], [4.278, 6.551, 9.95], [6.904, 7.275, 5.427], [4.607, 2.179, 10.1], [1.225, 0.634, 13.14], [8.52, 2.298, 8.1], [4.563, 3.796, 10.315], [6.911, 2.12, 13.218], [2.857, 6.079, 7.944], [10.367, 9.322, 10.126], [1.856, 5.135, 11.345], [6.793, 1.354, 11.83], [7.658, 7.667, 11.469], [5.668, 4.431, 19.773], [10.346, 3.455, 6.379], [1.143, 9.414, 5.69], [9.326, 5.622, 14.169], [6.673, 8.982, 11.136], [4.306, 6.373, 5.823], [8.108, 4.556, 6.878], [7.948, 8.412, 7.511], [8.141, 2.042, 5.627], [6.623, 6.195, 14.547], [7.25, 2.413, 9.136], [0.701, 5.51, 12.379], [1.67, 6.204, 10.175], [4.589, 5.294, 10.921], [8.178, 8.204, 5.89], [4.764, 8.797, 13.443], [1.36, 10.481, 8.095], [1.685, 6.778, 5.696], [3.135, 1.642, 9.844], [6.501, 9.267, 9.55], [6.124, 9.098, 14.307], [8.206, 0.493, 6.18], [6.148, 6.028, 7.627], [6.686, 5.474, 16.046], [6.993, 0.261, 7.275], [0.45, 1.53, 10.26], [2.469, 0.203, 14.082], [1.627, 2.932, 8.224], [8.802, 3.104, 6.703], [7.38, 10.31, 11.789], [5.395, 8.51, 7.208], [6.852, 3.969, 9.129], [7.742, 2.001, 10.639], [2.431, 8.539, 9.45], [9.749, 0.4, 6.694], [2.838, 5.842, 6.35], [1.667, 2.389, 9.76], [7.645, 6.106, 10.936], [6.154, 5.522, 11.439], [6.639, 9.308, 7.943], [1.596, 1.596, 6.004], [9.886, 4.768, 12.921], [2.412, 4.269, 6.064], [3.96, 7.517, 13.883], [5.736, 1.795, 8.957], [9.667, 7.594, 5.701], [8.064, 9.692, 5.185], [2.799, 6.968, 9.315], [0.899, 9.18, 8.945], [7.376, 5.182, 8.195], [8.069, 6.098, 9.376], [3.851, 10.166, 13.437], [1.746, 3.66, 10.774], [4.621, 6.541, 21.764], [4.291, 8.291, 23.574], [3.142, 10.041, 23.149], [7.099, 4.791, 23.528], [2.631, 4.989, 18.543], [9.544, 8.294, 23.572], [7.142, 10.044, 21.569], [3.472, 2.561, 19.167], [0.478, 1.291, 22.042], [3.8, 9.941, 16.461], [5.735, 4.79, 22.05], [8.648, 9.064, 19.118], [3.145, 3.041, 23.146], [1.847, 4.796, 23.525], [7.771, 3.419, 18.198], [7.148, 6.535, 21.567], [4.907, 4.039, 13.958], [6.642, 9.889, 19.325], [4.618, 3.041, 21.756], [4.617, 10.044, 21.764], [9.869, 6.545, 21.759], [1.846, 1.291, 23.515], [9.543, 4.796, 23.575], [3.4, 9.373, 19.844], [0.537, 4.743, 19.944], [8.398, 6.542, 23.152], [5.733, 1.293, 22.053], [9.541, 1.287, 23.57], [8.396, 3.042, 23.157], [5.384, 8.506, 20.006], [1.893, 3.045, 21.562], [1.55, 3.088, 19.293], [0.286, 5.765, 15.924], [7.148, 3.042, 21.57], [6.395, 1.32, 19.919], [9.869, 3.045, 21.766], [2.053, 10.251, 18.499], [10.363, 10.276, 18.964], [9.862, 10.041, 21.754], [7.102, 8.291, 23.52], [8.795, 7.989, 17.374], [1.893, 10.038, 21.561], [1.897, 6.541, 21.562], [4.415, 4.22, 18.267], [3.353, 1.193, 17.525], [4.287, 1.296, 23.574], [8.477, 2.383, 16.702], [3.145, 6.54, 23.15], [0.145, 9.293, 17.153], [2.284, 8.719, 16.878], [1.335, 6.52, 19.323], [5.148, 5.426, 16.646], [9.071, 0.985, 18.026], [10.444, 6.585, 17.846], [0.484, 4.795, 22.047], [1.709, 4.663, 14.907], [1.85, 8.293, 23.519], [0.542, 1.43, 19.948], [9.991, 3.86, 16.312], [8.396, 10.041, 23.151], [7.099, 1.296, 23.529], [10.162, 9.838, 15.06], [6.66, 9.01, 17.526], [4.289, 4.787, 23.569], [0.482, 8.295, 22.044], [5.731, 8.292, 22.05], [7.743, 6.352, 16.885], [9.941, 7.575, 15.465], [9.789, 1.232, 15.372], [1.593, 2.259, 17.386], [0.67, 8.364, 19.938], [8.295, 9.195, 15.706], [1.711, 9.572, 15.01], [6.55, 9.896, 15.95], [10.012, 3.23, 13.235], [6.755, 1.206, 15.974], [5.293, 8.682, 11.875], [3.362, 5.323, 12.018], [7.158, 3.937, 15.602], [5.227, 1.432, 11.414], [9.505, 9.289, 13.27], [6.939, 4.31, 13.475], [4.53, 2.738, 16.837], [2.899, 1.544, 14.938], [0.866, 2.7, 15.073], [3.627, 5.692, 14.827], [10.175, 0.224, 11.679], [2.143, 6.868, 16.131], [6.964, 3.043, 19.704], [8.252, 7.673, 14.09], [2.932, 7.788, 18.669], [5.108, 2.18, 14.879]]}, "run_times": ["melt and quench of 2 cells with the learned potential PET-MAD, 64 runs (164 atoms): 2,304 to 6,166 s each on 4 vCPUs (AMD EPYC, Intel Xeon).", "r²SCAN relaxation, 128 runs (164 atoms): 111 to 1,505 s each on 16 vCPUs (AMD EPYC, Intel Xeon).", "HSE06 single point, 4 runs (164 atoms): 470 to 1,416 s each on 16 vCPUs (AMD EPYC, Intel Xeon)."]}